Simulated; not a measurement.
{"formula": "CoBr2", "space_group": "P-3m1", "property": "electronic permittivity and Born charges", "method": {"name": "HSE06 perturbation theory, with the ions held, on the structure from r²SCAN+U+rVV10 (U = 2.3 eV on Co), in its magnetic order", "program": "dft", "known_error": "In our tests of HSE06 on 15 magnetic insulators, beside four in which it gave no value or didn't finish, the electronic permittivity was typically 6% from the measured one, and no crystal's mean error was much over 10%, except in two compounds of Eu, whose values were 20 and 51% too high, but no tested crystal was made of layers or chains."}, "notes": ["The indices and the reflectance, at normal incidence, hold well below the gap and above the vibrations, and the polarisability is by Clausius and Mossotti's relation. A single permittivity is a mean over directions, and the single index and the reflectance follow from the mean electronic permittivity. The principal indices are listed lowest first, and the birefringence is their spread.", "Tensors have x along a and y in the plane of a and b, and a Born tensor is that of the atom at its site's listed position, with a row for each direction of the field.", "The structure's stability wasn't tested in HSE06.", "The remaining notes are on the crystal's structure and ground state.", "In our tests on five chlorides and bromides, the gap in r²SCAN with a U was up to 1.5 eV too narrow.", "r²SCAN+U+rVV10 can choose the wrong magnetic order, or give one to a crystal that really has none."], "caution": "Some of these results are doubtful; see the notes after them.", "structure": {"cell": {"a": 3.745, "c": 6.101}, "sites": [["Co", "1a", 0, 0, 0], ["Br", "2d", "1/3", "2/3", 0.2356]], "relaxed_in": "r²SCAN+U+rVV10 (U = 2.3 eV on Co)", "starting_structure": "a calculated one from the Materials Project"}, "values": {"electronic_permittivity": 4.05, "refractive_index": 2.01, "principal_refractive_indices": [1.871, 2.078, 2.078], "birefringence": 0.208, "reflectance_below_the_gap": 0.113, "electronic_polarisability_Å3_per_formula_unit": 8.91, "electronic_permittivity_tensor": [[4.32, 0, 0], [0, 4.32, 0], [0, 0, 3.5]], "born_charges_e": [{"site": "Co", "mean": 2.04, "tensor": [[2.39, 0, 0], [0, 2.39, 0], [0, 0, 1.33]]}, {"site": "Br", "mean": -1.02, "tensor": [[-1.2, 0, 0], [0, -1.2, 0], [0, 0, -0.66]]}]}, "ground_state": {"method": "r²SCAN+U+rVV10", "program": "dft", "energy_above_hull_meV_per_atom": 0, "magnetic_order": "antiferromagnetic"}, "notes_on_the_results": {"notes": ["Those differ slightly, which adds to the error of any difference between the runs, and can by itself fail a check.", "The field's k-mesh was a little too coarse. So HSE06's response is corrected by half of the change that PBEsol+U shows from that mesh to a converged one, since HSE06's electronic permittivity changed by about that share in our tests. Uncorrected, the mean electronic permittivity is 4.01."]}, "run_times": {"this_property": ["HSE06 single point (6 atoms, 36 k-points, spin-polarised): 37 s on 16 vCPUs (AMD EPYC).", "HSE06 DFPT permittivity and Born charges with their ground state (6 atoms, 36 k-points, spin-polarised): 5.8 min on 16 vCPUs (AMD EPYC).", "PBEsol+U single point, 5 runs (6 atoms, spin-polarised): from 5 s (72 k-points) to 7 s (300 k-points) on 4 vCPUs (AMD EPYC), summing to 28 s.", "PBEsol+U search for the lowest filling of the orbitals, 2 runs (6 atoms, 36 k-points, spin-polarised, light settings): 3 to 9 s each on 4 vCPUs (AMD EPYC).", "PBEsol+U single point with band energies, 2 runs (6 atoms, 300 k-points, spin-polarised): 8 s (bands at 17 k-points) and 13 s (bands at 62 k-points) on 4 vCPUs (AMD EPYC).", "PBEsol+U DFPT permittivity and Born charges with their ground state (6 atoms, 36 k-points, spin-polarised): 32 s on 4 vCPUs (AMD EPYC).", "PBEsol+U DFPT permittivity and Born charges with their ground state (6 atoms, 144 k-points, further k-points of its own for the field's response, spin-polarised): 22 s on 16 vCPUs (AMD EPYC).", "Together these used 1.9 vCPU-hours."]}}